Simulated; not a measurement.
{"material": "amorphous Al₇₂Si₂₈ oxide", "family": "silicate glasses and oxynitrides", "design": {"base": "Al", "second": "Si", "second_percent": 28, "third": null, "third_percent": 0, "fourth": null, "fourth_percent": 0, "nitrogen": 0}, "nominal_atomic_percent": {"Al": 27.27, "O": 62.12, "Si": 10.61}, "method": "One cell of this glass, which learned potentials quenched from the melt and DFT then relaxed. One cell's values scatter about the glass's. Springs kept the hot anions from pairing. So fast a quench leaves more disorder than a real glass has, and the composition may really crystallise or unmix. VASP then calculated the cells in r²SCAN+rVV10 at one k-point, without spin. A cell counts as relaxed if no force is over 0.15 eV/Å. A learned potential proposes how the ions follow a strain or a field, and directions in which it slides are pinned. That can leave one cell's modulus a fifth too high. The moduli are Voigt's averages, an upper bound. Neighbours are counted within 1.32 times the cation's usual distance to its three nearest anions, and their means are over the cations. The mean bond length averages each kind of bond's median. The formation energy is from the elements' crystals and molecules, whose runs had their own cutoff and k-meshes, with no correction. The electrons' responses are plain r²SCAN's. The spectrum is of independent electrons on a finer mesh, with the empty bands raised by HSE06's shift. Tauc's line is fitted where α is 30,000 to 200,000 per cm, and no gap is given where it ends well below the cells' lowest transitions. The index is at 633 nm, from ε∞ in a finite field, with that spectrum's dispersion.", "check_against_measurements": {"summary": "Against measurements on dense films and bulk glasses of oxides and oxynitrides, this method's mean error, and its root-mean-square error in a change, were: density 1% low and 5% (45 cases); Young's modulus 18% low and 21% (29 cases); index 1% high and 3% (34 cases); dielectric constant κ 3% low and 37% (76 cases); Tauc gap 13% low and 23% (31 cases, and 1 with no value). Over amorphous materials of all sorts, they were 1% high and 2% for 50 bond lengths, and 1% high and 13% for 53 coordination numbers. No formation energy or thermal conductivity was compared.", "properties": {"density": {"bar": "met", "least_change_taken_as_resolved": "12%"}, "Young's modulus": {"bar": "missed, with an error in a change of 21% (23% among films), against a bar of 11% and 64% for predicting no change", "least_change_taken_as_resolved": "26%"}, "refractive index": {"bar": "missed, with an error in a change of 4.1% among films, against a bar of 3.5% and 19% for predicting no change", "least_change_taken_as_resolved": "7%"}, "dielectric constant κ": {"bar": "missed, with an error in a change of 37% (45% among films), against a bar of 15% and 90% for predicting no change", "least_change_taken_as_resolved": "57%"}, "Tauc gap": {"bar": "missed, with an error in a change of 23%, against a bar of 9% and 39% for predicting no change", "least_change_taken_as_resolved": "26%"}, "mean bond length": {"bar": "missed, with an error in a change of 2.7% among films, against a bar of 2% and 22% for predicting no change", "least_change_taken_as_resolved": "4%"}, "mean coordination number": {"bar": "missed, with an error in a change of 13% (15% among films), against a bar of 10% and 69% for predicting no change", "least_change_taken_as_resolved": "17%"}}}, "atoms_in_the_cell": {"Al": 28, "O": 64, "Si": 11}, "density_g_per_cm3": 2.898, "youngs_modulus_gpa": 129.231, "mean_coordination": 4.462, "mean_bond_length_angstrom": 1.765, "formation_energy_ev_per_atom": -3.121, "static_dielectric_constant": 6.65, "refractive_index": 1.618, "tauc_gap_ev": 5.968, "bulk_modulus_gpa": 91.357, "shear_modulus_gpa": 51.11, "electronic_dielectric_constant": 2.584, "hse06_gap_between_levels_at_gamma_ev": 5.236, "failures": [], "structure_from_the_learned_potential": {"cubic_cell_side_angstrom": 10.628, "positions_angstrom": {"Al": [[2.231, 4.275, 0.743], [4.417, 0.875, 3.287], [0.658, 3.423, 9.193], [7.509, 0.888, 3.99], [10.095, 5.675, 5.593], [1.976, 1.296, 10.423], [1.239, 9.204, 9.323], [4.267, 6.456, 7.652], [7.88, 6.324, 10.564], [0.411, 7.119, 0.731], [8.122, 9.42, 6.43], [6.03, 3.233, 4.337], [4.912, 7.017, 0.271], [6.882, 8.359, 4.392], [4.453, 4.457, 2.509], [0.442, 8.19, 6.388], [3.824, 4.137, 5.884], [10.559, 10.427, 4.674], [2.298, 6.152, 9.612], [9.918, 1.902, 2.63], [9.967, 6.505, 8.762], [1.001, 2.618, 6.237], [8.47, 3.661, 6.113], [1.159, 7.899, 3.703], [7.643, 4.08, 1.589], [4.041, 10.132, 0.413], [9.615, 0.86, 10.268], [8.585, 3.746, 9.219]], "O": [[6.207, 3.903, 2.606], [5.792, 10.242, 10.349], [6.242, 1.252, 8.204], [5.868, 5.975, 7.279], [9.547, 6.896, 10.478], [2.085, 4.476, 9.501], [8.212, 5.799, 1.762], [7.242, 10.026, 4.987], [3.582, 7.996, 7.254], [5.49, 9.501, 8.1], [5.34, 8.139, 3.658], [2.302, 0.136, 1.195], [3.232, 5.269, 6.984], [4.166, 8.434, 1.126], [1.268, 2.796, 0.313], [3.377, 0.014, 4.324], [7.594, 4.505, 10.433], [9.713, 9.294, 5.714], [5.806, 1.502, 4.088], [6.525, 7.315, 0.025], [3.725, 1.468, 10.191], [2.333, 3.312, 5.164], [3.111, 9.548, 9.441], [8.212, 5.399, 6.171], [2.47, 4.439, 2.594], [5.172, 3.436, 9.01], [7.61, 3.357, 7.723], [0.782, 9.221, 7.709], [8.104, 6.544, 8.548], [1.561, 9.128, 5.24], [3.995, 6.548, 9.475], [5.262, 3.114, 6.393], [9.651, 2.416, 9.527], [3.577, 2.363, 2.971], [7.319, 7.825, 6.166], [3.264, 10.57, 6.968], [0.768, 8.862, 0.555], [7.661, 2.776, 4.893], [10.23, 6.75, 7.069], [10.243, 3.774, 6.027], [0.846, 2.387, 3.218], [6.123, 2.154, 0.489], [0.637, 6.912, 5.021], [1.025, 7.273, 9.293], [4.981, 0.24, 1.771], [1.12, 0.9, 5.555], [10.538, 7.126, 2.443], [9.36, 0.931, 4.034], [10.043, 4.72, 8.9], [8.211, 7.709, 3.539], [4.622, 6.197, 1.917], [4.654, 4.435, 4.353], [1.311, 2.49, 7.893], [7.885, 0.42, 10.302], [7.466, 0.461, 2.251], [0.59, 9.624, 3.106], [7.991, 9.921, 8.06], [2.741, 7.647, 3.162], [9.443, 5.315, 3.987], [0.657, 0.297, 9.729], [1.819, 6.051, 0.728], [4.064, 3.871, 0.728], [10.269, 0.609, 1.365], [8.86, 2.944, 1.858]], "Si": [[7.362, 6.452, 7.102], [2.234, 3.087, 3.489], [0.837, 10.124, 1.581], [4.773, 2.722, 10.417], [6.671, 10.438, 8.876], [4.213, 7.668, 2.634], [6.012, 2.77, 7.792], [2.447, 10.458, 5.585], [6.569, 0.592, 0.926], [9.067, 6.485, 2.975], [3.897, 9.406, 7.924]]}}, "structure_relaxed_by_dft": {"cubic_cell_side_angstrom": 10.616, "positions_angstrom": {"Al": [[2.223, 4.262, 0.746], [4.404, 0.879, 3.283], [0.656, 3.415, 9.185], [7.496, 0.886, 3.992], [10.085, 5.67, 5.592], [1.974, 1.289, 10.383], [1.248, 9.184, 9.31], [4.26, 6.444, 7.646], [7.868, 6.326, 10.546], [0.41, 7.111, 0.742], [8.12, 9.406, 6.427], [6.025, 3.233, 4.327], [4.9, 7.014, 0.267], [6.87, 8.357, 4.397], [4.446, 4.459, 2.506], [0.446, 8.181, 6.382], [3.82, 4.133, 5.879], [10.55, 10.418, 4.667], [2.287, 6.136, 9.596], [9.896, 1.898, 2.625], [9.956, 6.503, 8.758], [1.009, 2.611, 6.24], [8.465, 3.655, 6.1], [1.154, 7.894, 3.703], [7.633, 4.082, 1.583], [4.033, 10.128, 0.409], [9.599, 0.856, 10.255], [8.574, 3.745, 9.207]], "O": [[6.202, 3.907, 2.603], [5.779, 10.234, 10.34], [6.247, 1.251, 8.193], [5.857, 5.954, 7.267], [9.537, 6.892, 10.472], [2.087, 4.459, 9.49], [8.197, 5.799, 1.758], [7.234, 10.019, 4.993], [3.588, 7.988, 7.24], [5.5, 9.49, 8.091], [5.333, 8.142, 3.651], [2.302, 0.141, 1.184], [3.216, 5.262, 6.979], [4.154, 8.431, 1.117], [1.26, 2.781, 0.311], [3.368, 0.013, 4.314], [7.584, 4.507, 10.418], [9.709, 9.28, 5.708], [5.796, 1.501, 4.079], [6.512, 7.316, 0.019], [3.723, 1.466, 10.174], [2.334, 3.297, 5.163], [3.114, 9.543, 9.431], [8.209, 5.391, 6.165], [2.458, 4.441, 2.599], [5.169, 3.442, 9.0], [7.603, 3.36, 7.711], [0.82, 9.218, 7.688], [8.09, 6.534, 8.546], [1.559, 9.115, 5.225], [3.981, 6.542, 9.463], [5.253, 3.106, 6.381], [9.636, 2.409, 9.506], [3.567, 2.364, 2.96], [7.31, 7.817, 6.164], [3.28, 10.569, 6.957], [0.788, 8.842, 0.556], [7.657, 2.765, 4.886], [10.203, 6.758, 7.064], [10.241, 3.765, 6.034], [0.838, 2.376, 3.211], [6.121, 2.156, 0.491], [0.643, 6.898, 5.02], [1.021, 7.266, 9.277], [4.973, 0.244, 1.771], [1.12, 0.9, 5.555], [10.52, 7.127, 2.45], [9.348, 0.928, 4.032], [10.037, 4.718, 8.896], [8.2, 7.696, 3.555], [4.611, 6.196, 1.911], [4.647, 4.435, 4.35], [1.319, 2.463, 7.899], [7.872, 0.409, 10.288], [7.464, 0.449, 2.256], [0.591, 9.621, 3.101], [8.0, 9.907, 8.057], [2.73, 7.645, 3.152], [9.436, 5.299, 3.986], [0.646, 0.279, 9.724], [1.808, 6.037, 0.724], [4.056, 3.871, 0.733], [10.247, 0.608, 1.36], [8.863, 2.956, 1.841]], "Si": [[7.352, 6.441, 7.095], [2.223, 3.083, 3.486], [0.836, 10.116, 1.572], [4.767, 2.723, 10.407], [6.68, 10.429, 8.882], [4.203, 7.668, 2.626], [6.008, 2.769, 7.782], [2.446, 10.443, 5.583], [6.553, 0.586, 0.936], [9.054, 6.475, 2.978], [3.906, 9.399, 7.914]]}}, "run_times": ["melt and quench on the learned potential PET-MAD-S 1.6 (with VASP's single points, to correct its pressure), 6 runs (100 to 103 atoms): 3,840 to 7,487 s each on 4 vCPUs (AMD EPYC, Intel Xeon).", "r²SCAN+rVV10 relaxation in VASP, 6 runs (100 to 103 atoms): 151 to 391 s each on 16 vCPUs (AMD EPYC, Intel Xeon).", "r²SCAN response to a field in VASP, 4 runs (103 atoms): 762 to 885 s each on 16 vCPUs (AMD EPYC).", "r²SCAN+rVV10 force constants in VASP, 4 runs (103 atoms): 312 to 561 s each on 16 vCPUs (AMD EPYC, Intel Xeon).", "r²SCAN+rVV10 elastic constants in VASP, with no result: 864 s on 16 vCPUs (AMD EPYC).", "HSE06 levels in VASP, 4 runs (103 atoms): 114 to 508 s each on 16 vCPUs (AMD EPYC).", "r²SCAN optical spectrum in VASP, 4 runs (103 atoms): 304 to 614 s each on 16 vCPUs (AMD EPYC, Intel Xeon).", "r²SCAN+rVV10 elastic constants in VASP, 5 runs (100 to 103 atoms): 662 to 899 s each on 16 vCPUs (AMD EPYC, Intel Xeon)."]}